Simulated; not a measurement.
{"formula": "Y5Ir4Ge10", "space_group": "P4/mbm", "property": "orbital make-up of the electronic states", "method": {"name": "r²SCAN, with Löwdin's projections of the states", "program": "our DFT code", "known_error": "In our tests on 61 crystals, our DFT code and VASP agreed within 0.05 eV on a centre and 1 point on a share nine times in ten, but another choice of orbitals often changes a share by 10 to 60% of itself, and typically moves a centre by 0.1 eV, or by 0.3 for an early metal's d and 0.7 for a metal's p."}, "notes": ["Our DFT code projects the states on free atoms' orbitals, made orthogonal by Löwdin's method, and our own script averages over energy, so counts and shares are approximate.", "A shell's centre is the mean energy of the middle 80% of its filled states, over all its element's atoms, and its marks are the means around their 10% and 90% points. Its count includes its share of the bonds, so a formally empty shell has one too.", "Energies are from the Fermi level, and states are counted down to −12 eV, or −17 for Y 4d, Ge 4s and Ge 4p. A shell may have gaps between its marks, so its centre is a mean and needn't be a level. Weight in a distant band can pull a mark far out, and the centre too.", "Densities of states are of both spins, and are converged to about 5%, except beside narrow peaks and in dips. Those at the Fermi level are averaged over about 0.1 eV, so beside a steep edge they take in its tail.", "The rest of the states lies in shells that aren't named, such as most elements' outer s, or in no orbital, as between the atoms. Most metals' empty p shells aren't projected on, so their neighbours' counts and shares take in part of that weight.", "The d shell of Y is wide enough to take in part of the neighbours' states, so its weight in the filled states and at the Fermi level can be too high.", "These states are calculated without spin–orbit coupling, which would split Ir 5d."], "values": {"filled_shells": {"Y 4d": {"electrons_per_atom": 2.1, "centre_eV": -2.91, "lower_mark_eV": -8.7, "upper_mark_eV": -0.5}, "Ir 5d": {"electrons_per_atom": 8.1, "centre_eV": -3.27, "lower_mark_eV": -5.4, "upper_mark_eV": -1.2}, "Ge 4s": {"electrons_per_atom": 1.4, "centre_eV": -9.01, "lower_mark_eV": -11.1, "upper_mark_eV": -4.0}, "Ge 4p": {"electrons_per_atom": 2.8, "centre_eV": -3.43, "lower_mark_eV": -7.2, "upper_mark_eV": -0.9}}, "states_at_the_fermi_level_per_eV_per_atom": 0.35, "mean_states_per_eV_per_atom_in_ranges_from_the_fermi_level": {"−1.5 to 0 eV": 0.51, "−0.3 to 0 eV": 0.38, "0 to 0.3 eV": 0.35, "0 to 1.5 eV": 0.27}, "shares_at_the_fermi_level_percent": {"Ge 4p": 36, "Y 4d": 31, "Ir 5d": 23, "Ge 4s": 4, "the rest": 6}, "states_at_the_fermi_level_per_eV_per_atom_of_its_element": {"Y 4d": 0.41, "Ir 5d": 0.37, "Ge 4s": 0.027, "Ge 4p": 0.23}}, "structure": {"cell": {"a": 12.965, "c": 4.327}, "sites": [["Y", "2a", 0, 0, 0], ["Y", "4h", 0.1147, 0.6147, 0.5], ["Y", "4h", 0.3261, 0.8261, 0.5], ["Ir", "8i", 0.0201, 0.2451, 0], ["Ge", "4g", 0.4326, 0.9326, 0], ["Ge", "8i", 0.1635, 0.7994, 0], ["Ge", "8j", 0.0052, 0.1566, 0.5]], "relaxed_in": "r²SCAN", "starting_structure": "a calculated one from the Materials Project"}, "ground_state": {"method": "r²SCAN", "program": "our DFT code", "energy_above_hull_meV_per_atom": 4, "magnetic_order": "none"}, "notes_on_the_results": {"notes": ["Within 1.5 eV of the Fermi level the density of states, per eV and atom and averaged over about 0.1 eV, is highest (0.75) at the lower end of that range. Within 1.5 eV of the Fermi level it is lowest (0.18) at +0.90 eV."]}, "run_times": {"this_property": ["Our DFT code, r²SCAN single point with density of states (38 atoms, 72 k-points, 375-point k-mesh for the density of states): 4.5 min on 16 vCPUs (AMD EPYC)."]}}